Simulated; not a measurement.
{"formula": "Cs2AgAu", "space_group": "Amm2", "property": "Bader charges", "method": {"name": "r²SCAN, with Bader's analysis of the density", "program": "our DFT code", "known_error": "In our tests on over 100 crystals, our DFT code's and VASP's mean charges of an element differed by 0.01 e in the median, and by about 0.3 e at most, in perchlorates, where our DFT code's match a calculation with all the electrons."}, "notes": ["A Bader charge is not an oxidation state: in a salt it's usually smaller, and in an alloy it also counts how the atoms share the space.", "Our own script averages the atoms' charges, and gives any maximum of the density on a bond between two like atoms of a non-metal or metalloid to those atoms.", "Electrons between the atoms, as in an electride, count as an atom's unless the density has a maximum there.", "The values leave out spin–orbit coupling."], "caution": "The crystal's structure or ground state is in some doubt; see the notes after the results.", "values": {"mean_charges_e": {"Cs": 0.69, "Ag": -0.54, "Au": -0.85}, "mean_basin_volumes_Å3": {"Cs": 43.2, "Ag": 38.9, "Au": 42.4}}, "structure": {"cell": {"a": 5.026, "b": 5.206, "c": 12.849}, "sites": [["Cs", "2a", 0, 0, 0], ["Cs", "2b", 0.5, 0, 0.2857], ["Ag", "2a", 0, 0, 0.6926], ["Au", "2b", 0.5, 0, 0.5886]], "relaxed_in": "r²SCAN", "starting_structure": "a calculated one from the Alexandria database"}, "ground_state": {"method": "r²SCAN", "program": "our DFT code", "energy_above_hull_meV_per_atom": 24, "magnetic_order": "none"}, "notes_on_the_results": {"notes": ["The remaining notes are on the crystal's structure and ground state.", "Learned potentials relaxed some other structures of this formula and put them higher, and DFT didn't calculate them, so one may still be lower.", "The ground state's bands, in r²SCAN, touch or overlap only slightly, and that functional can close a real gap."]}, "run_times": {"this_property": ["Our DFT code, r²SCAN single point with Bader charges (4 atoms, 216 k-points): 8 s on 4 vCPUs (AMD EPYC)."]}}